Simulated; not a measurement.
{"formula": "BaMg2P2", "space_group": "P-3m1", "property": "band gap under pressure", "method": {"name": "r²SCAN+rVV10, from cells of slightly less and more volume with the shape and atoms relaxed, at 0 K", "program": "dft", "known_error": "In our tests of r²SCAN on nine mostly stiff crystals without moments, the gap's dE/d ln V was on average 1.0 eV from the measured one and its dE/dP 7 meV per GPa, though a soft crystal's error per GPa can be many times that."}, "notes": ["The remaining notes are on the crystal's structure and ground state.", "The gap in r²SCAN+rVV10 is typically 20 to 30% too narrow, by our tests."], "caution": "Some of these results are doubtful; see the notes after them.", "structure": {"cell": {"a": 4.355, "c": 7.578}, "sites": [["Ba", "1a", 0, 0, 0], ["Mg", "2d", "1/3", "2/3", 0.3771], ["P", "2d", "1/3", "2/3", 0.7231]], "relaxed_in": "r²SCAN+rVV10", "starting_structure": "a calculated one from the Materials Project"}, "values": {"gap_slope_with_pressure_meV_per_GPa": -13.2, "gap_slope_with_log_volume_eV": 0.74, "least_direct_gap_slope_with_log_volume_eV": 1.0, "hydrostatic_bulk_modulus_GPa": 56.2}, "ground_state": {"method": "r²SCAN+rVV10", "program": "dft", "energy_above_hull_meV_per_atom": 0, "band_gap_eV": 1.45, "magnetic_order": "none"}, "notes_on_the_results": {"notes": ["With 2% less and more volume (steps of 0.02 in ln V), and the shape and atoms relaxed, the pressure changes by +1.17 and −1.08 GPa, which is a bulk modulus of 56.2 GPa. Each 1% of volume changes a by 0.34% and c by 0.31%.", "The r²SCAN+rVV10 gap changes by −16 meV when squeezed and by +14 meV when stretched, so dE/d ln V is 0.74 eV and dE/dP is −13.2 meV per GPa.", "The least direct gap changes by −21 meV when squeezed and by +19 meV when stretched, so its dE/d ln V is 1.00 eV and its dE/dP is −17.7 meV per GPa.", "A slope of under 1 eV in the volume is within the method's error, so even its sign is unsure."]}, "run_times": {"this_property": ["r²SCAN+rVV10 relaxation in a fixed cell, 2 runs (5 atoms, 375 k-points): 8 s (1 step) and 15 s (3 steps) on 4 vCPUs (AMD EPYC).", "r²SCAN+rVV10 relaxation in a fixed cell, 3 runs (5 atoms, 375 k-points): from 3 s (1 step) to 20 s (3 steps) on 16 vCPUs, summing to 32 s.", "r²SCAN+rVV10 single point with band energies, 3 runs (5 atoms, 81 k-points, bands at 47 k-points): 5 s each on 4 vCPUs (AMD EPYC), summing to 15 s.", "Together these used 11 vCPU-minutes."]}}